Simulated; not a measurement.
{"formula": "ZrTaCo", "space_group": "Fddd", "property": "plasma frequency and Fermi velocity", "method": {"name": "r²SCAN", "program": "The DFT code and BoltzTraP2 26.3.1", "known_error": "In our tests on 28 metals, its plasma frequencies missed the measured ones by 13% in the median and were mostly too high, most of all in the magnets Fe and FeSn, at 1.7 and 2.6 times the measured."}, "notes": ["BoltzTraP2 interpolated the bands from 1240 irreducible k-points. The sums over the Fermi surface are at 300 K, without spin–orbit coupling. The plasma frequency is Drude's, unscreened. All electrons are taken to have one mean free path λ, which isn't calculated. Correlations that make electrons heavier are left out.", "The remaining notes are on the crystal's structure and ground state.", "r²SCAN puts the magnetic metals Cr, Fe and Co too low in energy beside many of their compounds, so one that has been made can seem unstable, most of all where that element is among its competing phases."], "structure": {"origin_choice": 2, "cell": {"a": 5.158, "b": 8.931, "c": 17.251}, "sites": [["Zr", "16g", 0.125, 0.125, 0.0419], ["Ta", "16f", 0.125, 0.4559, 0.125], ["Co", "16g", 0.125, 0.125, 0.5021]], "relaxed_in": "r²SCAN", "starting_structure": "a calculated one from the Alexandria database"}, "values": {"plasma_frequency_eV": 2.08, "rms_fermi_velocity_1e5_m_per_s": 1.92, "resistivity_times_mean_free_path_1e-16_ohm_m2": 23.8, "lowest_plasma_frequency_eV": 1.92, "highest_plasma_frequency_eV": 2.24, "resistivity_times_mean_free_path_along_best_axis_1e-16_ohm_m2": 20.8, "resistivity_times_mean_free_path_along_worst_axis_1e-16_ohm_m2": 26.1}, "ground_state": {"method": "r²SCAN", "program": "dft", "energy_above_hull_meV_per_atom": 86, "magnetic_order": "none"}, "notes_on_the_results": {"notes": ["The plasma frequency is 2.24 eV along a, 2.08 along b and 1.92 along c, with a root mean square of 2.08. On their own k-mesh, these sums have 0.74 states per eV and atom at the Fermi level.", "The resistivity times λ is 20.8 × 10⁻¹⁶ Ω m² along a, 25.4 along b and 26.1 along c, with a harmonic mean of 23.8.", "The remaining notes are on the crystal's structure and ground state.", "Another structure of this formula, one from OQMD in space group Fmmm, lies 14 meV per atom below the crystal."]}, "run_times": {"this_property": ["r²SCAN single point with band energies, 8 runs (12 atoms, 256 k-points): from 25 s (bands at 188 k-points) to 48 s (bands at 320 k-points) on 16 vCPUs (Intel Xeon), summing to 5.3 min.", "BoltzTraP2, band interpolation and Boltzmann transport, 4 runs (12 atoms): from 7 s (10 bands, 77 irreducible k-points) to 18 s (11 bands, 1,240 irreducible k-points) on 4 vCPUs (AMD EPYC), summing to 41 s.", "Together these used 88 vCPU-minutes."]}}